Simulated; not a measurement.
{"material": "amorphous SiO₂/largely crystalline HfO₂ with an oxide layer of 75% Sm and 25% P", "family": "dipole layers between amorphous silica and largely crystalline hafnia", "design": {"dopant": "Sm", "codopant": "P", "share": 25}, "added_cations_1e14_per_cm2": {"P": 1.81, "Sm": 5.44}, "method": "Learned potentials made this structure. NEP89 quenched the two films, and PET-MAD relaxed them, and then, with every mass set to 25 u, melted the middle of the stack at 5000 K, held it at 3200 K for 4.5 ps, cooled it to 1400 K in 9 ps and then to 100 K, and relaxed it. r²SCAN in our DFT code at 500 eV (PAW, Γ point, dipole correction) then relaxed it for up to 12 steps, towards 0.12 eV/Å. Atoms tagged 0 stayed where the potentials put them, and those tagged 2 moved as one body. The undoped stacks' and crystalline oxides' values were calculated beforehand in our DFT code, with the same PAW files. A threshold shift is the vacuum step of a blank, which is the same stack with a layer of HfO₂, less this stack's. The learned potential is poor for open 4f shells, so it melted Y in place of Sm, and only the DFT relaxation tells the two apart. There Sm is trivalent, with its 4f electrons held in the core, so their levels are left out of the gap. In trials with P alone, no chain of bonds joined the silica to the hafnia in 3 of 16 cells. The shift of such a cell is that of two separate faces with the oxide between them, and not of a bonded gate stack.", "check_against_measurements": "This method missed its check: for six elements, differences between mean shifts were 0.32 V off, where 0.25 was allowed and predicting no change gives 0.44. That supports a large change's direction, and not its size. The other quantities are unchecked. No measured shift was compared for P. No measured shift was compared for Sm.", "limits": "There is no silicon channel, gate metal or fixed charge, and the layer was put at the interface by hand. The potentials have no explicit long-range electrostatics. PET-MAD's energies favour large dipoles more than r²SCAN's do, so it probably exaggerates differences between layers. The slab's free faces can set its gap. The melt's height is fixed by an assumed volume for each oxide, which the added thickness mostly repeats.", "note": "This is one small glass. Its step scatters from glass to glass by 0.6 to 1.2 V, depending on the layer, so only the mean of many is a prediction. A state's shares are as our DFT code divides it among the atoms, and another division would give other shares.", "caution": "Some of these results are doubtful; see the notes after them.", "zero_of_the_shifts": "The blank only adds HfO₂ to HfO₂, which should shift nothing, yet its vacuum step lies 0.26 ± 0.05 V from that of the stack with no layer, for an unknown cause. So the zero of these shifts is unsure by about that much, and those from the blank were mostly more negative than the measured ones.", "threshold_shift_of_all_cells_V": {"mean": -0.531, "standard_error": 0.08, "cells": 126, "mean_from_the_stack_with_no_layer": -0.278}, "r2SCAN": {"vacuum_step_hafnia_less_silica_eV": -0.804, "slab_gap_eV": 4.111, "highest_filled_state_shares": {"O": 0.95, "Si": 0.0, "Hf": 0.04, "Sm": 0.01, "P": 0.0}, "lowest_empty_state_shares": {"O": 0.39, "Si": 0.0, "Hf": 0.6, "Sm": 0.01, "P": 0.0}, "threshold_shift_V": -0.836, "largest_force_left_eV_per_angstrom": 1.143, "dopants": {"P": {"effective_coordination_number": 3.91, "oxygen_bond_angstrom": 1.544, "share_of_its_oxygens_on_Si": 0.12, "share_of_its_oxygens_on_Hf": 0.25}, "Sm": {"effective_coordination_number": 5.11, "oxygen_bond_angstrom": 2.31, "share_of_its_oxygens_on_Si": 0.29, "share_of_its_oxygens_on_Hf": 0.5}}, "Si_O_Si_bridges": 45, "oxygens_on_one_Si": 6, "O_O_bonds": 0}, "HSE06_on_that_structure": {"vacuum_step_hafnia_less_silica_eV": -0.871, "slab_gap_eV": 5.181}, "structure_from_the_learned_potentials": {"cell_angstrom": [10.5, 10.5, 30.0], "elements": "O O Si O Si O Si O O O O Si O Si O O Si O O O O O O Si O O O O Si O O O Si Si Si O O Si O O Si O Si O O Si Si O O Si O Si Si O Si Si O O O O O O O O O O O Si O O Si Si O O Hf Hf O O O Hf Hf O O O O Hf Hf O Hf O Hf Hf O O O O O O O Hf Hf O O O O O O O O O Hf Hf O O O Hf Hf O O Hf O Hf O O O O Hf O Hf Hf O Hf Hf O O O O O Hf O Hf O O O Sm O O O Sm P O O O O Sm O O O O Sm O P Sm O Sm O", "tags": "0000110011101101010100000011000010000101101100111010111101000110010010101112212211121221222121112122111121111221121212222122211122211222121212211111111111111111111111", "positions_angstrom": [[2.664, 7.051, 7.702], [5.564, 3.476, 8.174], [6.219, 0.589, 7.204], [2.446, 10.055, 9.114], [4.187, 2.781, 11.983], [6.26, 0.61, 10.666], [6.163, 3.412, 6.673], [1.375, 8.033, 5.67], [8.56, 9.243, 11.722], [6.691, 7.079, 10.31], [10.204, 6.932, 12.57], [8.824, 4.387, 7.491], [4.926, 9.105, 11.283], [7.141, 3.448, 12.082], [7.292, 1.156, 8.316], [1.066, 5.305, 11.109], [5.41, 6.345, 6.18], [4.047, 7.02, 10.091], [6.736, 7.254, 5.871], [0.321, 10.037, 10.467], [0.376, 8.959, 7.921], [8.032, 5.595, 8.171], [9.531, 3.603, 8.732], [0.558, 3.048, 8.754], [3.46, 4.846, 8.752], [6.916, 9.828, 6.469], [5.588, 3.251, 12.822], [7.226, 2.973, 10.537], [0.179, 8.973, 6.323], [4.008, 6.889, 5.486], [3.392, 2.081, 8.774], [5.607, 4.732, 5.856], [1.282, 3.779, 11.621], [7.649, 8.38, 6.661], [3.836, 6.4, 8.63], [9.908, 4.815, 6.351], [5.872, 1.86, 6.207], [9.526, 10.431, 11.325], [5.21, 6.528, 7.778], [1.15, 7.708, 10.159], [9.695, 2.172, 13.272], [7.77, 8.082, 8.272], [5.226, 7.536, 11.062], [9.224, 6.673, 10.236], [9.162, 8.438, 6.024], [3.307, 0.58, 8.152], [7.925, 6.817, 9.234], [10.061, 0.757, 12.637], [0.086, 3.398, 12.665], [0.934, 4.253, 6.245], [2.728, 3.446, 12.338], [4.21, 3.451, 9.038], [7.389, 1.456, 9.918], [6.024, 0.006, 13.336], [1.092, 9.17, 9.379], [5.36, 0.057, 11.895], [0.987, 2.714, 5.624], [4.581, 3.458, 10.582], [1.383, 4.032, 7.775], [1.86, 5.415, 5.612], [4.829, 0.07, 7.9], [1.132, 2.91, 10.252], [8.861, 1.046, 10.359], [2.594, 0.757, 6.697], [7.766, 3.491, 6.692], [7.483, 4.964, 12.329], [0.278, 0.039, 5.816], [2.464, 6.873, 6.082], [7.814, 6.633, 14.377], [0.528, 1.597, 8.005], [0.222, 6.699, 11.05], [1.073, 1.298, 6.475], [2.36, 3.457, 17.118], [1.775, 1.633, 18.92], [8.731, 5.291, 20.26], [2.48, 8.779, 24.094], [1.01, 8.782, 22.7], [2.389, 10.477, 20.839], [8.98, 8.79, 22.493], [2.482, 1.777, 24.093], [8.806, 8.78, 20.475], [9.902, 0.084, 20.812], [7.682, 7.09, 20.306], [1.334, 0.03, 24.514], [7.388, 5.054, 18.757], [2.481, 5.275, 24.091], [10.398, 3.528, 22.978], [2.288, 3.772, 20.218], [7.735, 5.28, 24.078], [3.779, 7.028, 24.463], [5.144, 7.029, 22.988], [3.21, 1.708, 20.454], [3.778, 0.028, 24.468], [7.589, 3.569, 20.823], [10.176, 7.079, 20.848], [4.641, 5.832, 15.746], [8.981, 1.779, 22.496], [4.523, 1.971, 18.838], [1.013, 5.278, 22.695], [5.142, 0.029, 22.99], [3.607, 5.344, 20.408], [7.493, 10.157, 19.973], [4.876, 0.235, 20.758], [2.178, 6.026, 17.993], [3.727, 8.783, 22.507], [2.322, 0.406, 16.431], [2.347, 6.974, 20.533], [4.831, 3.566, 20.923], [4.781, 5.104, 18.805], [6.256, 8.78, 22.694], [5.145, 3.528, 22.987], [0.955, 3.511, 18.712], [10.066, 3.066, 20.304], [6.258, 1.777, 22.701], [10.3, 5.273, 18.956], [10.4, 7.029, 22.976], [3.399, 8.839, 20.338], [9.031, 7.032, 24.446], [6.588, 0.027, 24.512], [7.733, 8.78, 24.079], [8.984, 5.281, 22.492], [2.867, 5.248, 16.309], [1.334, 3.529, 24.514], [9.03, 0.032, 24.456], [3.73, 1.776, 22.507], [1.93, 8.836, 18.807], [6.144, 3.57, 19.364], [9.793, 8.522, 18.657], [7.736, 1.778, 24.083], [10.396, 0.032, 22.98], [3.778, 3.525, 24.463], [5.829, 0.203, 18.897], [8.608, 1.707, 20.442], [6.258, 5.28, 22.693], [6.589, 3.533, 24.508], [1.337, 7.026, 24.509], [4.884, 6.99, 20.828], [9.029, 3.531, 24.449], [0.936, 7.098, 19.108], [3.73, 5.275, 22.507], [3.59, 1.755, 16.912], [1.012, 1.78, 22.698], [6.59, 7.031, 24.507], [7.189, 1.88, 18.941], [5.979, 5.554, 14.143], [1.566, 5.65, 14.989], [10.012, 2.057, 14.876], [5.362, 0.47, 16.929], [0.831, 10.5, 17.803], [9.011, 8.512, 17.213], [7.546, 8.261, 17.522], [7.87, 2.27, 16.131], [4.112, 1.167, 11.976], [9.781, 7.384, 16.529], [7.982, 7.286, 12.334], [4.549, 2.567, 15.419], [8.089, 2.498, 13.07], [4.863, 8.887, 18.896], [5.479, 6.893, 12.505], [9.973, 6.065, 14.79], [9.391, 4.257, 15.886], [9.301, 2.761, 16.114], [6.207, 1.268, 15.085], [9.356, 9.886, 16.679], [6.08, 6.974, 18.79], [10.106, 2.341, 17.382]]}, "structure_after_r2SCAN": {"cell_angstrom": [10.5, 10.5, 30.0], "elements": "O O Si O Si O Si O O O O Si O Si O O Si O O O O O O Si O O O O Si O O O Si Si Si O O Si O O Si O Si O O Si Si O O Si O Si Si O Si Si O O O O O O O O O O O Si O O Si Si O O Hf Hf O O O Hf Hf O O O O Hf Hf O Hf O Hf Hf O O O O O O O Hf Hf O O O O O O O O O Hf Hf O O O Hf Hf O O Hf O Hf O O O O Hf O Hf Hf O Hf Hf O O O O O Hf O Hf O O O Sm O O O Sm P O O O O Sm O O O O Sm O P Sm O Sm O", "tags": "0000110011101101010100000011000010000101101100111010111101000110010010101112212211121221222121112122111121111221121212222122211122211222121212211111111111111111111111", "positions_angstrom": [[2.664, 7.051, 7.702], [5.564, 3.476, 8.174], [6.219, 0.589, 7.204], [2.446, 10.055, 9.114], [4.195, 2.757, 11.943], [6.29, 0.642, 10.658], [6.163, 3.412, 6.673], [1.375, 8.033, 5.67], [8.575, 9.434, 11.83], [6.686, 7.046, 10.293], [10.314, 7.068, 12.467], [8.824, 4.387, 7.491], [5.005, 9.078, 11.278], [7.165, 3.471, 11.993], [7.292, 1.156, 8.316], [1.089, 5.316, 11.059], [5.41, 6.345, 6.18], [4.048, 7.007, 10.098], [6.736, 7.254, 5.871], [0.317, 10.01, 10.47], [0.376, 8.959, 7.921], [8.032, 5.595, 8.171], [9.531, 3.603, 8.732], [0.558, 3.048, 8.754], [3.46, 4.846, 8.752], [6.916, 9.828, 6.469], [5.642, 3.135, 12.752], [7.23, 3.021, 10.442], [0.179, 8.973, 6.323], [4.008, 6.889, 5.486], [3.392, 2.081, 8.774], [5.607, 4.732, 5.856], [1.301, 3.799, 11.598], [7.649, 8.38, 6.661], [3.836, 6.4, 8.63], [9.908, 4.815, 6.351], [5.872, 1.86, 6.207], [9.587, 10.54, 11.352], [5.21, 6.528, 7.778], [1.21, 7.704, 10.082], [9.716, 2.262, 13.248], [7.77, 8.082, 8.272], [5.229, 7.489, 11.089], [9.256, 6.713, 10.188], [9.162, 8.438, 6.024], [3.307, 0.58, 8.152], [7.923, 6.813, 9.228], [10.223, 0.885, 12.618], [0.127, 3.501, 12.692], [0.934, 4.253, 6.245], [2.743, 3.442, 12.309], [4.21, 3.451, 9.038], [7.422, 1.478, 9.903], [6.011, 0.061, 13.31], [1.099, 9.179, 9.365], [5.38, 0.056, 11.86], [0.987, 2.714, 5.624], [4.592, 3.481, 10.575], [1.383, 4.032, 7.775], [1.86, 5.415, 5.612], [4.829, 0.07, 7.9], [1.121, 2.903, 10.255], [8.912, 1.125, 10.352], [2.594, 0.757, 6.697], [7.766, 3.491, 6.692], [7.506, 4.966, 12.309], [0.278, 0.039, 5.816], [2.464, 6.873, 6.082], [7.903, 6.694, 14.411], [0.528, 1.597, 8.005], [0.265, 6.723, 10.962], [1.073, 1.298, 6.475], [2.174, 3.784, 16.828], [1.39, 2.118, 18.589], [8.32, 5.596, 19.876], [2.022, 9.118, 23.691], [0.552, 9.121, 22.297], [1.948, 10.714, 20.083], [8.522, 9.129, 22.09], [2.024, 2.116, 23.69], [8.356, 9.077, 20.088], [9.484, 0.453, 20.402], [7.29, 7.397, 19.817], [0.876, 0.369, 24.111], [7.005, 5.28, 18.34], [2.023, 5.614, 23.688], [9.94, 3.867, 22.575], [1.876, 4.02, 20.088], [7.277, 5.619, 23.675], [3.321, 7.366, 24.06], [4.686, 7.368, 22.585], [2.794, 2.027, 20.071], [3.32, 0.367, 24.066], [7.171, 3.886, 20.46], [9.743, 7.398, 20.471], [4.834, 6.376, 15.966], [8.523, 2.118, 22.093], [4.136, 2.281, 18.488], [0.555, 5.616, 22.292], [4.684, 0.368, 22.587], [3.145, 5.674, 20.009], [7.069, 10.396, 19.513], [4.444, 0.521, 20.405], [1.866, 5.918, 18.165], [3.269, 9.122, 22.104], [2.092, 0.783, 16.129], [1.886, 7.327, 20.318], [4.427, 3.924, 20.524], [4.318, 5.315, 18.348], [5.798, 9.119, 22.291], [4.687, 3.867, 22.584], [0.7, 4.008, 18.416], [9.679, 3.622, 20.107], [5.8, 2.116, 22.298], [9.847, 5.655, 18.529], [9.942, 7.368, 22.573], [3.079, 9.065, 19.9], [8.573, 7.371, 24.043], [6.13, 0.366, 24.109], [7.275, 9.119, 23.676], [8.526, 5.62, 22.09], [3.069, 5.53, 16.498], [0.876, 3.868, 24.111], [8.572, 0.371, 24.053], [3.272, 2.115, 22.104], [1.76, 8.832, 18.253], [5.762, 3.854, 19.001], [9.502, 8.92, 18.372], [7.278, 2.117, 23.68], [9.938, 0.371, 22.578], [3.32, 3.864, 24.06], [5.433, 0.516, 18.575], [8.33, 2.128, 20.014], [5.8, 5.619, 22.29], [6.131, 3.872, 24.106], [0.879, 7.365, 24.106], [4.435, 7.293, 20.37], [8.571, 3.87, 24.046], [0.534, 7.363, 18.84], [3.272, 5.614, 22.104], [3.368, 2.128, 16.542], [0.554, 2.119, 22.295], [6.132, 7.37, 24.104], [6.82, 2.187, 18.591], [6.09, 5.509, 14.338], [1.922, 6.289, 15.212], [9.809, 2.225, 14.886], [5.101, 0.848, 16.578], [0.649, 10.76, 17.671], [8.871, 8.896, 16.865], [7.45, 8.414, 16.968], [7.651, 3.202, 15.807], [4.095, 1.145, 11.903], [9.919, 7.938, 16.275], [7.969, 7.398, 12.352], [4.51, 3.227, 15.282], [8.121, 2.478, 12.922], [4.528, 9.214, 18.45], [5.48, 6.837, 12.527], [10.302, 6.428, 14.694], [9.798, 4.578, 15.802], [9.188, 3.187, 15.998], [6.186, 1.678, 14.847], [9.063, 10.32, 16.397], [5.741, 7.254, 18.078], [9.686, 2.67, 17.36]]}, "notes_on_the_results": {"known_limit": "Where our DFT code holds a lanthanide's 4f shell in the core, it uses pslibrary's PAW files with an added f projector. That projector was set by agreement with VASP, so a repeat in VASP isn't wholly independent. "}, "run_times": ["melt and quench of 2 cells with the learned potential PET-MAD, 64 runs (166 atoms): 2,978 to 6,451 s each on 4 vCPUs (AMD EPYC, Intel Xeon).", "r²SCAN relaxation in our DFT code, 128 runs (166 atoms): 169 to 1,270 s each on 16 vCPUs (AMD EPYC, Intel Xeon).", "HSE06 single point in our DFT code, 3 runs (166 atoms): 434 to 578 s each on 16 vCPUs (AMD EPYC)."]}